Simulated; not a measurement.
{"series": "Capture at the (-4/-5) level of defects on a site of Hf in monoclinic HfO₂", "what_changes": "the atom that is put in", "about": "These values are gathered from the members' own records, and the series may have further members that aren't given here. A pair of members is compared in the methods that have both. The methods disagree on it if two put it in opposite orders, each by more than any stated margin, and it's otherwise too close to tell if one is within that margin. Signs are counted likewise. A percentage is null where the mean size is within the margin. Agreement between methods doesn't show that they're right.", "quantities": [{"quantity": "the level above the valence band, in eV", "methods_and_checks": ["DFT, in supercells of 120 to 224 sites, with the screened hybrid HSE06, r²SCAN with 1/ε∞ of exact exchange (DD-r²SCAN), the middle-range hybrid HISS and plain r²SCAN. Each has its own band edges and its own curves, along the line between the two charges' minima. A small v is a vacancy. HSE06's levels passed their lab check, missing 55 measured ones, mostly in Si, Ge and GaN, by 0.13 eV on average (10% of the gap), while HISS's and r²SCAN's failed it. HSE06's differences within a host missed by 0.14 eV, nearly their own mean size, its only three in oxides were about 0.4 eV too shallow, and no gate oxide or silicon nitride was checked."], "members": [{"member": "As_Hf", "note": "-4 is never the stable charge. Its own record has further notes. In As_Hf(-4), As has left its site. In As_Hf(-5), As has left its site.", "HSE06": 4.6, "DD-r²SCAN": 5.11, "HISS": 5.28, "r²SCAN": 3.83}, {"member": "Tc_Hf", "note": "-4 is never the stable charge.", "HSE06": 5.09, "DD-r²SCAN": 5.66, "HISS": 5.95, "r²SCAN": 4.17}, {"member": "Rh_Hf", "note": "-4 is never the stable charge.", "HSE06": 5.06, "DD-r²SCAN": 5.66, "HISS": 5.99, "r²SCAN": 4.15}, {"member": "Re_Hf", "note": "Its own record has further notes.", "HSE06": 5.11, "DD-r²SCAN": 5.66, "HISS": 5.94, "r²SCAN": 4.26}, {"member": "Au_Hf", "note": "-4 is never the stable charge. Its own record has further notes. In Au_Hf(-4), Au has left its site. In Au_Hf(-5), Au has left its site.", "HSE06": 4.23, "DD-r²SCAN": 4.7, "HISS": 4.95, "r²SCAN": 3.39}], "agreement": {"margin": 0.03, "all methods": {"on_each_member's_sign": {"agree": 5, "disagree": 0}, "on_each_pair's_order": {"agree": 7, "disagree": 1, "too_close_to_tell": 2}}, "DD-r²SCAN against HSE06": {"on_each_member's_sign": {"agree": 5, "disagree": 0}, "on_each_pair's_order": {"agree": 7, "disagree": 0, "too_close_to_tell": 3}, "mean_difference": 0.54, "mean_absolute_difference_as_percent_of_the_mean_size": 11.2, "mean_absolute_difference_in_changes_between_members_as_percent_of_their_mean_size": 14.2}, "HISS against HSE06": {"on_each_member's_sign": {"agree": 5, "disagree": 0}, "on_each_pair's_order": {"agree": 7, "disagree": 1, "too_close_to_tell": 2}, "mean_difference": 0.804, "mean_absolute_difference_as_percent_of_the_mean_size": 16.7, "mean_absolute_difference_in_changes_between_members_as_percent_of_their_mean_size": 28.4}, "r²SCAN against HSE06": {"on_each_member's_sign": {"agree": 5, "disagree": 0}, "on_each_pair's_order": {"agree": 8, "disagree": 0, "too_close_to_tell": 2}, "mean_difference": -0.858, "mean_absolute_difference_as_percent_of_the_mean_size": 17.8, "mean_absolute_difference_in_changes_between_members_as_percent_of_their_mean_size": 16.4}}}, {"quantity": "the mean of the two charges' relaxation energies, in eV", "methods_and_checks": ["DFT, in supercells of 120 to 224 sites, with the screened hybrid HSE06, r²SCAN with 1/ε∞ of exact exchange (DD-r²SCAN), the middle-range hybrid HISS and plain r²SCAN. Each has its own band edges and its own curves, along the line between the two charges' minima. A small v is a vacancy. These missed their lab check: 20 in HSE06, mostly in GaN, were too large by 0.17 eV on average (53% of their mean), as an offset and not a factor, though changes within a host were good to 28%."], "members": [{"member": "As_Hf", "note": "-4 is never the stable charge. Its own record has further notes. In As_Hf(-4), As has left its site. In As_Hf(-5), As has left its site.", "HSE06": 0.87, "DD-r²SCAN": 0.89, "HISS": 0.92, "r²SCAN": 0.82}, {"member": "Tc_Hf", "note": "-4 is never the stable charge.", "HSE06": 0.84, "DD-r²SCAN": 0.87, "HISS": 0.92, "r²SCAN": 0.75}, {"member": "Rh_Hf", "note": "-4 is never the stable charge.", "HSE06": 1.18, "DD-r²SCAN": 1.25, "HISS": 1.26, "r²SCAN": 1.11}, {"member": "Re_Hf", "note": "Its own record has further notes.", "HSE06": 0.79, "DD-r²SCAN": 0.83, "HISS": 0.86, "r²SCAN": 0.72}, {"member": "Au_Hf", "note": "-4 is never the stable charge. Its own record has further notes. In Au_Hf(-4), Au has left its site. In Au_Hf(-5), Au has left its site.", "HSE06": 1.31, "DD-r²SCAN": 1.34, "HISS": 1.39, "r²SCAN": 1.23}], "agreement": {"margin": 0.03, "all methods": {"on_each_member's_sign": {"agree": 5, "disagree": 0}, "on_each_pair's_order": {"agree": 8, "disagree": 0, "too_close_to_tell": 2}}, "DD-r²SCAN against HSE06": {"on_each_member's_sign": {"agree": 5, "disagree": 0}, "on_each_pair's_order": {"agree": 9, "disagree": 0, "too_close_to_tell": 1}, "mean_difference": 0.038, "mean_absolute_difference_as_percent_of_the_mean_size": 3.8, "mean_absolute_difference_in_changes_between_members_as_percent_of_their_mean_size": 8.0}, "HISS against HSE06": {"on_each_member's_sign": {"agree": 5, "disagree": 0}, "on_each_pair's_order": {"agree": 9, "disagree": 0, "too_close_to_tell": 1}, "mean_difference": 0.072, "mean_absolute_difference_as_percent_of_the_mean_size": 7.2, "mean_absolute_difference_in_changes_between_members_as_percent_of_their_mean_size": 5.1}, "r²SCAN against HSE06": {"on_each_member's_sign": {"agree": 5, "disagree": 0}, "on_each_pair's_order": {"agree": 8, "disagree": 0, "too_close_to_tell": 2}, "mean_difference": -0.072, "mean_absolute_difference_as_percent_of_the_mean_size": 7.2, "mean_absolute_difference_in_changes_between_members_as_percent_of_their_mean_size": 6.5}}}, {"quantity": "the classical barrier to capturing an electron, in eV, where the level is in the gap and the curves give one under 2.5", "methods_and_checks": ["DFT, in supercells of 120 to 224 sites, with the screened hybrid HSE06, r²SCAN with 1/ε∞ of exact exchange (DD-r²SCAN), the middle-range hybrid HISS and plain r²SCAN. Each has its own band edges and its own curves, along the line between the two charges' minima. A small v is a vacancy. These missed their lab check: half of 16 in HSE06 were 0.12 to 2.3 eV where the measured activation energy is under 0.09, so a high one doesn't show that the real capture is slow."], "members": [{"member": "As_Hf", "note": "-4 is never the stable charge. Its own record has further notes. In As_Hf(-4), As has left its site. In As_Hf(-5), As has left its site.", "HSE06": 0.02, "HISS": 0.04, "r²SCAN": 0.0}, {"member": "Tc_Hf", "note": "-4 is never the stable charge.", "HSE06": 0.01, "DD-r²SCAN": 0.0, "HISS": 0.02, "r²SCAN": 0.04}, {"member": "Rh_Hf", "note": "-4 is never the stable charge.", "HSE06": 0.09, "DD-r²SCAN": 0.04}, {"member": "Re_Hf", "note": "Its own record has further notes.", "HSE06": 0.01, "DD-r²SCAN": 0.0, "HISS": 0.01, "r²SCAN": 0.05}, {"member": "Au_Hf", "note": "-4 is never the stable charge. Its own record has further notes. In Au_Hf(-4), Au has left its site. In Au_Hf(-5), Au has left its site.", "HSE06": 0.0, "DD-r²SCAN": 0.03, "HISS": 0.0, "r²SCAN": 0.0}]}]}